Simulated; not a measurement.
{"formula": "C19H13N3", "space_group": "P-1", "property": "Bader charges", "method": {"name": "r²SCAN+rVV10, with Bader's analysis of an all-electron density by linearised augmented plane waves (LAPW), on the structure that was relaxed by PAW", "program": "dft", "known_error": "We give no figure for the error by LAPW, which is used since the crystal has a C–C bond under 1.3 Å. How the electrons of a short C–C bond, triple or double, are divided between its two carbons is sensitive to the method and the basis, so those carbons' own charges are less sure than an element's mean."}, "notes": ["Sites are numbered by element in the order of the structure's list, and are given only where an element's atoms differ by 0.05 e or more.", "A Bader charge is not an oxidation state: in a salt it's usually smaller, and in an alloy it also counts how the atoms share the space.", "Our own script averages the atoms' charges, and gives any maximum of the density on a bond between two like atoms of a non-metal or metalloid to those atoms.", "The remaining notes are on the crystal's structure and ground state.", "In a crystal of molecules, the gap in r²SCAN+rVV10 was typically 35 to 45% narrower than by G₀W₀ in our tests."], "values": {"mean_charges_e": {"C": 0.04, "H": 0.05, "N": -0.5}, "charges_of_unlike_sites_e": {"C1": 0.0, "C2": 0.47, "C3": -0.01, "C4": 0.09, "C5": 0.49, "C6": -0.01, "C7": -0.01, "C8": -0.03, "C9": -0.03, "C10": -0.02, "C11": -0.15, "C12": -0.1, "C13": 0.37, "C14": -0.02, "C15": -0.02, "C16": -0.03, "C17": -0.06, "C18": -0.11, "C19": -0.03, "H1": 0.03, "H2": 0.04, "H3": 0.05, "H4": 0.13, "H5": 0.06, "H6": 0.04, "H7": 0.05, "H8": 0.03, "H9": 0.05, "H10": 0.04, "H11": 0.08, "H12": 0.04, "H13": 0.06, "N1": -0.09, "N2": -0.54, "N3": -0.86}, "mean_basin_volumes_Å3": {"C": 11.9, "H": 6.5, "N": 12.7}}, "structure": {"cell": {"a": 6.301, "b": 7.823, "c": 14.771, "alpha": 103.61, "beta": 94.74, "gamma": 91.4}, "sites": [["C", "2i", -0.0044, 0.4114, 0.3347], ["C", "2i", 0.0828, 0.1149, 0.7625], ["C", "2i", 0.1, 0.7909, 0.5406], ["C", "2i", 0.1104, 0.2737, 0.4598], ["C", "2i", 0.1157, 0.8138, 0.2286], ["C", "2i", 0.1568, 0.3753, 0.3962], ["C", "2i", 0.2125, 0.652, 0.6648], ["C", "2i", 0.2451, 0.8127, 0.9097], ["C", "2i", 0.2594, 0.7535, 0.6027], ["C", "2i", 0.275, 0.6391, 0.9138], ["C", "2i", 0.2719, 0.2423, 0.525], ["C", "2i", 0.2803, 0.8073, 0.2972], ["C", "2i", 0.3847, 0.1012, 0.8833], ["C", "2i", 0.3722, 0.3413, 0.1359], ["C", "2i", 0.406, 0.9097, 0.8823], ["C", "2i", 0.4028, 0.1682, 0.1409], ["C", "2i", 0.4143, 0.2209, 0.5819], ["C", "2i", 0.4274, 0.7961, 0.3543], ["C", "2i", 0.4666, 0.5622, 0.8912], ["H", "2i", 0.0315, 0.4919, 0.287], ["H", "2i", 0.0972, 0.873, 0.9295], ["H", "2i", 0.1365, 0.8681, 0.4914], ["H", "2i", 0.1603, 0.0482, 0.7026], ["H", "2i", 0.151, 0.5661, 0.9375], ["H", "2i", 0.2221, 0.4009, 0.1519], ["H", "2i", 0.3181, 0.4279, 0.3974], ["H", "2i", 0.2774, 0.0926, 0.1621], ["H", "2i", 0.3375, 0.6216, 0.7127], ["H", "2i", 0.4209, 0.8045, 0.6023], ["H", "2i", 0.4161, 0.1827, 0.9544], ["H", "2i", 0.4952, 0.4293, 0.8969], ["H", "2i", 0.4988, 0.143, 0.8406], ["N", "2i", 0.0418, 0.2294, 0.912], ["N", "2i", 0.1325, 0.7445, 0.1348], ["N", "2i", 0.1734, 0.1447, 0.8506]], "relaxed_in": "r²SCAN+rVV10", "starting_structure": "a measured one from the Crystallography Open Database"}, "ground_state": {"method": "r²SCAN+rVV10", "program": "dft", "energy_above_hull_meV_per_atom": 326, "magnetic_order": "none"}, "notes_on_the_results": {"notes": ["The remaining notes are on the crystal's structure and ground state.", "Its volume ends 6% smaller than in the measured structure from which it began. The calculation leaves out thermal and zero-point expansion."]}, "run_times": {"this_property": ["r²SCAN+rVV10 all-electron LAPW single point with Bader charges (70 atoms, 60 k-points): 11 min on 16 vCPUs (Intel Xeon)."]}}